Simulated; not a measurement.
{"material": "amorphous Fe₄₂Co₃₁Mo₁₅Ta₁₂", "nominal_atomic_percent": {"Co": 31.0, "Fe": 42.0, "Mo": 15.0, "Ta": 12.0}, "how_its_cells_were_made": "The learned potential PET-OMat-S 1.0 cooled 4 melts of about 100 atoms (starting temperature 1900 to 2000 K) at 15 to 140 K/ps, with its pressure corrected to DFT's, to 45% of their starting temperature, and then to 300 K in a few ps. VASP, in r²SCAN at one k-point, with collinear spin from a ferromagnetic start, then relaxed each glass's atoms and volume at 0 K. So fast a quench leaves more disorder than a real glass has, and the composition may really crystallise or unmix.", "cell": "Number 1 of 4. One cell's values scatter about the glass's.", "atoms_in_the_cell": {"Co": 30, "Fe": 41, "Mo": 15, "Ta": 12}, "structure": {"method": "A learned potential's quench, relaxed in r²SCAN by VASP.", "cubic_cell_side_angstrom": 10.813, "positions_angstrom": {"Co": [[1.67, 9.97, 2.22], [0.23, 5.23, 3.72], [9.29, 3.34, 9.36], [4.74, 8.24, 10.64], [5.17, 2.75, 1.76], [4.21, 6.88, 6.84], [1.68, 10.4, 10.25], [7.6, 5.84, 1.16], [10.27, 9.63, 3.32], [6.86, 4.64, 5.13], [7.87, 10.47, 3.18], [7.15, 3.64, 0.43], [10.74, 1.15, 9.22], [6.99, 7.61, 10.63], [9.47, 7.17, 10.58], [6.49, 1.28, 0.2], [5.76, 7.26, 1.76], [5.86, 6.81, 5.18], [2.31, 1.98, 10.06], [2.52, 0.86, 8.15], [10.21, 2.99, 5.04], [5.37, 1.09, 8.78], [6.27, 9.65, 1.15], [8.12, 8.14, 8.69], [7.84, 2.44, 4.98], [0.76, 9.91, 8.11], [4.15, 6.98, 3.66], [5.74, 7.34, 8.63], [1.67, 3.72, 4.99], [9.16, 0.49, 5.27]], "Fe": [[5.36, 0.49, 2.43], [5.98, 2.74, 6.53], [0.0, 9.64, 5.75], [9.47, 1.45, 3.14], [2.26, 6.36, 4.98], [10.71, 7.52, 4.63], [3.28, 2.76, 3.44], [2.58, 5.07, 3.06], [3.1, 3.89, 1.11], [6.21, 9.05, 6.89], [8.44, 0.12, 0.97], [1.95, 9.0, 4.39], [0.05, 8.66, 1.02], [9.18, 2.07, 7.22], [2.57, 5.13, 7.26], [7.27, 1.99, 2.49], [8.24, 1.21, 9.44], [4.6, 0.46, 6.68], [2.62, 4.43, 9.67], [0.44, 1.03, 6.65], [7.33, 6.71, 6.9], [8.9, 5.99, 4.99], [9.81, 6.52, 2.36], [0.56, 3.31, 10.57], [6.74, 3.13, 8.86], [3.04, 2.07, 5.86], [4.6, 2.72, 10.37], [3.62, 6.43, 1.19], [7.15, 0.77, 7.18], [2.48, 8.47, 0.32], [5.63, 5.09, 7.64], [9.56, 4.79, 0.53], [3.67, 0.3, 4.14], [5.52, 2.54, 4.17], [9.13, 2.42, 0.79], [2.31, 10.45, 6.21], [7.32, 6.54, 3.42], [9.74, 9.73, 10.0], [0.82, 8.05, 9.5], [4.23, 10.69, 10.7], [6.1, 8.83, 3.62]], "Mo": [[5.27, 5.34, 10.48], [1.58, 7.41, 2.68], [0.17, 5.32, 6.2], [7.87, 5.57, 9.34], [5.33, 4.9, 2.65], [3.89, 3.07, 8.02], [0.16, 0.7, 1.12], [0.86, 3.18, 7.73], [4.17, 8.92, 5.45], [8.53, 4.41, 7.09], [9.1, 10.21, 7.63], [3.95, 9.07, 2.26], [9.84, 7.4, 7.27], [3.13, 6.73, 9.22], [6.32, 0.22, 4.94]], "Ta": [[0.14, 5.52, 8.91], [1.69, 7.79, 6.93], [2.85, 1.22, 1.54], [6.62, 9.84, 9.49], [1.04, 0.85, 4.07], [8.29, 8.71, 5.13], [8.55, 4.13, 3.0], [1.12, 5.92, 0.66], [0.65, 3.2, 2.37], [4.24, 4.56, 5.29], [3.66, 9.33, 8.43], [8.28, 8.44, 1.86]]}}, "density": {"method": "The volume that VASP's r²SCAN gave after the learned potential's quench.", "known_error": "Against 31 measured amorphous metals it was 3% high on average, and its root-mean-square error in a change was 9%.", "g_per_cm3": 10.1}}